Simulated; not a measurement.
{"material": "amorphous Lu₀.₉Ca₀.₁O₁.₄₅ on 4H-SiC", "family": "amorphous insulators on GaN and silicon carbide", "design": {"channel": "4H-SiC", "host": "Lu", "guest": "Ca", "share": 0.1, "nitrogen": 0}, "what": "one periodic stack of amorphous Lu₀.₉Ca₀.₁O₁.₄₅ and 4H-SiC(0001), with two interfaces", "formula": "Ca4Lu34C120H24O67Si120", "method": "Quenched from the melt with the learned potential PET-MAD, and partly relaxed in r²SCAN with the channel's inner planes held. The barriers use this stack's line-up, HSE06 edges for the channel, and dielectric-dependent PBE0 edges for the vibrating glass. The channel is two mirrored halves, whose backs are capped with hydrogen and face each other across a gap.", "check_against_measurements": {"summary": "Barriers for holes were compared with 18 photoemission values from three groups, mostly of simple oxides on GaN. A change of insulator within one group's values was 0.63 eV off, against 1.03 eV for predicting no change, but among the metal oxides alone it was hardly better than predicting no change. Barriers for electrons failed the same check (1.6 eV off, no better than no change), and oxynitrides, the interface's own dipole and the other properties are unchecked.", "properties": {"barrier for holes": {"bar": "missed, with an error in a change of 0.63 eV, where 0.5 was allowed and predicting no change gives 1.03", "least_change_taken_as_resolved": "0.65 eV"}}, "failed": {"barrier for electrons": "an error in a change of 1.63 eV, against a bar of 0.50 and 1.60 for predicting no change"}}, "known_limit": "Against 12 measured cases on GaN and SiC, ten of this method's conduction edges were within about 0.8 eV, as often high as low. MgO's was about 3 eV too low, and that of an oxide of Al and Ti 1.5 eV too high. So a change in the barrier for electrons between insulators was no better than predicting none.", "caveats": ["By our own rule, a cell is partly crystallised if its cations' strongest Bragg peak is over half a perfect crystal's. Glassy ones have 0.15 to 0.4 of it, and some lie between.", "The hybrid's gaps of these glasses can miss those of real films by about 2 eV either way. Silica's is 9.9 eV against a measured 8.9 (Afanas'ev and Stesmans, 2000), and MgO's barriers on GaN are 2.3 eV for holes and 0.1 for electrons, against a measured 1.2 and 2.8 (Supardan and colleagues, 2019)."], "quench_ps": 13.8, "partly_crystallised": false, "strongest_bragg_peak_of_the_cations": 0.336, "barriers_ev": {"electrons": -0.447, "holes": 2.847}, "r2scan_gap_at_one_k_point_ev": 1.835, "largest_force_left_ev_angstrom": 0.538, "structure_from_learned_potential": {"lattice_angstrom": [[9.228, 5.328, 0.0], [-9.228, 5.328, 0.0], [0.0, 0.0, 44.858]], "sites_fractional": [["Si", 0.0045, 0.5079, 0.6117], ["Si", 0.1612, 0.8375, 0.6127], ["Si", 0.9986, 0.005, 0.6125], ["Si", 0.1633, 0.3375, 0.611], ["Si", 0.3458, 0.6683, 0.6112], ["Si", 0.3313, 0.1653, 0.6105], ["Si", 0.4938, 0.493, 0.6104], ["Si", 0.6692, 0.8445, 0.6086], ["Si", 0.4948, 0.9983, 0.6116], ["Si", 0.6649, 0.3332, 0.6115], ["Si", 0.8255, 0.6697, 0.6123], ["Si", 0.8314, 0.1742, 0.6095], ["C", 0.1733, 0.6733, 0.599], ["C", 0.3286, 0.9986, 0.597], ["C", 0.1651, 0.1688, 0.5975], ["C", 0.3318, 0.4988, 0.5961], ["C", 0.5008, 0.8375, 0.5958], ["C", 0.4991, 0.331, 0.5966], ["C", 0.6608, 0.6683, 0.5972], ["C", 0.8372, 0.0084, 0.5963], ["C", 0.6618, 0.1666, 0.5966], ["C", 0.8328, 0.504, 0.5985], ["C", 0.995, 0.8354, 0.598], ["C", 0.9989, 0.3396, 0.5964], ["Si", 0.1682, 0.6682, 0.5557], ["Si", 0.3322, 0.9993, 0.555], ["Si", 0.1661, 0.1667, 0.5552], ["Si", 0.333, 0.4998, 0.5546], ["Si", 0.4997, 0.834, 0.5544], ["Si", 0.4999, 0.3327, 0.5547], ["Si", 0.6656, 0.6667, 0.555], ["Si", 0.8346, 0.0016, 0.5545], ["Si", 0.6654, 0.1665, 0.5548], ["Si", 0.8332, 0.5007, 0.5555], ["Si", 0.9992, 0.8338, 0.5554], ["Si", 1.0, 0.3347, 0.5547], ["C", 0.1667, 0.5, 0.5409], ["C", 0.3333, 0.8333, 0.5409], ["C", 0.1667, 1.0, 0.5409], ["C", 0.3333, 0.3333, 0.5409], ["C", 0.5, 0.6667, 0.5409], ["C", 0.5, 0.1667, 0.5409], ["C", 0.6667, 0.5, 0.5409], ["C", 0.8333, 0.8333, 0.5409], ["C", 0.6667, 1.0, 0.5409], ["C", 0.8333, 0.3333, 0.5409], ["C", 0.0, 0.6667, 0.5409], ["C", 0.0, 0.1667, 0.5409], ["Si", 0.1667, 0.5, 0.4986], ["Si", 0.3333, 0.8333, 0.4986], ["Si", 0.1667, 1.0, 0.4986], ["Si", 0.3333, 0.3333, 0.4986], ["Si", 0.5, 0.6667, 0.4986], ["Si", 0.5, 0.1667, 0.4986], ["Si", 0.6667, 0.5, 0.4986], ["Si", 0.8333, 0.8333, 0.4986], ["Si", 0.6667, 1.0, 0.4986], ["Si", 0.8333, 0.3333, 0.4986], ["Si", 0.0, 0.6667, 0.4986], ["Si", 0.0, 0.1667, 0.4986], ["C", 0.1667, 0.6667, 0.4846], ["C", 0.3333, 0.0, 0.4846], ["C", 0.1667, 0.1667, 0.4846], ["C", 0.3333, 0.5, 0.4846], ["C", 0.5, 0.8333, 0.4846], ["C", 0.5, 0.3333, 0.4846], ["C", 0.6667, 0.6667, 0.4846], ["C", 0.8333, 0.0, 0.4846], ["C", 0.6667, 0.1667, 0.4846], ["C", 0.8333, 0.5, 0.4846], ["C", 0.0, 0.8333, 0.4846], ["C", 0.0, 0.3333, 0.4846], ["Si", 0.1667, 0.6667, 0.4425], ["Si", 0.3333, 0.0, 0.4425], ["Si", 0.1667, 0.1667, 0.4425], ["Si", 0.3333, 0.5, 0.4425], ["Si", 0.5, 0.8333, 0.4425], ["Si", 0.5, 0.3333, 0.4425], ["Si", 0.6667, 0.6667, 0.4425], ["Si", 0.8333, 0.0, 0.4425], ["Si", 0.6667, 0.1667, 0.4425], ["Si", 0.8333, 0.5, 0.4425], ["Si", 0.0, 0.8333, 0.4425], ["Si", 0.0, 0.3333, 0.4425], ["C", 1.0, 0.5, 0.4286], ["C", 0.1667, 0.8333, 0.4286], ["C", 0.0, 0.0, 0.4286], ["C", 0.1667, 0.3333, 0.4286], ["C", 0.3333, 0.6667, 0.4286], ["C", 0.3333, 0.1667, 0.4286], ["C", 0.5, 0.5, 0.4286], ["C", 0.6667, 0.8333, 0.4286], ["C", 0.5, 1.0, 0.4286], ["C", 0.6667, 0.3333, 0.4286], ["C", 0.8333, 0.6667, 0.4286], ["C", 0.8333, 0.1667, 0.4286], ["Si", 1.0, 0.5, 0.3864], ["Si", 0.1667, 0.8333, 0.3864], ["Si", 0.0, 0.0, 0.3864], ["Si", 0.1667, 0.3333, 0.3864], ["Si", 0.3333, 0.6667, 0.3864], ["Si", 0.3333, 0.1667, 0.3864], ["Si", 0.5, 0.5, 0.3864], ["Si", 0.6667, 0.8333, 0.3864], ["Si", 0.5, 1.0, 0.3864], ["Si", 0.6667, 0.3333, 0.3864], ["Si", 0.8333, 0.6667, 0.3864], ["Si", 0.8333, 0.1667, 0.3864], ["C", 0.1667, 0.6667, 0.3723], ["C", 0.3333, 0.0, 0.3723], ["C", 0.1667, 0.1667, 0.3723], ["C", 0.3333, 0.5, 0.3723], ["C", 0.5, 0.8333, 0.3723], ["C", 0.5, 0.3333, 0.3723], ["C", 0.6667, 0.6667, 0.3723], ["C", 0.8333, 0.0, 0.3723], ["C", 0.6667, 0.1667, 0.3723], ["C", 0.8333, 0.5, 0.3723], ["C", 0.0, 0.8333, 0.3723], ["C", 0.0, 0.3333, 0.3723], ["H", 0.1667, 0.6667, 0.3485], ["H", 0.3333, 0.0, 0.3485], ["H", 0.1667, 0.1667, 0.3485], ["H", 0.3333, 0.5, 0.3485], ["H", 0.5, 0.8333, 0.3485], ["H", 0.5, 0.3333, 0.3485], ["H", 0.6667, 0.6667, 0.3485], ["H", 0.8333, 0.0, 0.3485], ["H", 0.6667, 0.1667, 0.3485], ["H", 0.8333, 0.5, 0.3485], ["H", 0.0, 0.8333, 0.3485], ["H", 0.0, 0.3333, 0.3485], ["Si", 0.0092, 0.5007, 0.9985], ["Si", 0.1612, 0.8334, 0.0002], ["Si", 0.9911, 0.9948, 0.0002], ["Si", 0.1658, 0.3266, 0.9989], ["Si", 0.3338, 0.676, 0.9992], ["Si", 0.3268, 0.1598, 0.0006], ["Si", 0.4983, 0.5017, 0.0082], ["Si", 0.6646, 0.8374, 0.9992], ["Si", 0.4998, 0.0024, 0.0002], ["Si", 0.6662, 0.3315, 0.9986], ["Si", 0.8296, 0.6644, 0.9977], ["Si", 0.8349, 0.1715, 0.9987], ["C", 0.1669, 0.6688, 0.0143], ["C", 0.3315, 0.9987, 0.0148], ["C", 0.1629, 0.1627, 0.0144], ["C", 0.3302, 0.5022, 0.0129], ["C", 0.4997, 0.8351, 0.0144], ["C", 0.4975, 0.3323, 0.0136], ["C", 0.6667, 0.669, 0.0138], ["C", 0.8292, 0.0011, 0.0142], ["C", 0.6662, 0.1687, 0.0141], ["C", 0.8356, 0.4996, 0.0119], ["C", 0.9929, 0.8289, 0.0141], ["C", 0.0042, 0.3341, 0.0138], ["Si", 0.1666, 0.6672, 0.056], ["Si", 0.3327, 0.9994, 0.0562], ["Si", 0.1651, 0.1654, 0.0561], ["Si", 0.3318, 0.5005, 0.0564], ["Si", 0.5, 0.8342, 0.056], ["Si", 0.4998, 0.3324, 0.0567], ["Si", 0.6679, 0.6682, 0.0566], ["Si", 0.8324, 0.0007, 0.0558], ["Si", 0.6671, 0.1672, 0.0558], ["Si", 0.8348, 0.5001, 0.0549], ["Si", 0.9985, 0.832, 0.0558], ["Si", 0.0005, 0.3331, 0.0556], ["C", 0.1667, 0.5, 0.07], ["C", 0.3333, 0.8333, 0.07], ["C", 0.1667, 1.0, 0.07], ["C", 0.3333, 0.3333, 0.07], ["C", 0.5, 0.6667, 0.07], ["C", 0.5, 0.1667, 0.07], ["C", 0.6667, 0.5, 0.07], ["C", 0.8333, 0.8333, 0.07], ["C", 0.6667, 1.0, 0.07], ["C", 0.8333, 0.3333, 0.07], ["C", 0.0, 0.6667, 0.07], ["C", 0.0, 0.1667, 0.07], ["Si", 0.1667, 0.5, 0.1123], ["Si", 0.3333, 0.8333, 0.1123], ["Si", 0.1667, 1.0, 0.1123], ["Si", 0.3333, 0.3333, 0.1123], ["Si", 0.5, 0.6667, 0.1123], ["Si", 0.5, 0.1667, 0.1123], ["Si", 0.6667, 0.5, 0.1123], ["Si", 0.8333, 0.8333, 0.1123], ["Si", 0.6667, 1.0, 0.1123], ["Si", 0.8333, 0.3333, 0.1123], ["Si", 0.0, 0.6667, 0.1123], ["Si", 0.0, 0.1667, 0.1123], ["C", 0.1667, 0.6667, 0.1263], ["C", 0.3333, 0.0, 0.1263], ["C", 0.1667, 0.1667, 0.1263], ["C", 0.3333, 0.5, 0.1263], ["C", 0.5, 0.8333, 0.1263], ["C", 0.5, 0.3333, 0.1263], ["C", 0.6667, 0.6667, 0.1263], ["C", 0.8333, 0.0, 0.1263], ["C", 0.6667, 0.1667, 0.1263], ["C", 0.8333, 0.5, 0.1263], ["C", 0.0, 0.8333, 0.1263], ["C", 0.0, 0.3333, 0.1263], ["Si", 0.1667, 0.6667, 0.1684], ["Si", 0.3333, 0.0, 0.1684], ["Si", 0.1667, 0.1667, 0.1684], ["Si", 0.3333, 0.5, 0.1684], ["Si", 0.5, 0.8333, 0.1684], ["Si", 0.5, 0.3333, 0.1684], ["Si", 0.6667, 0.6667, 0.1684], ["Si", 0.8333, 0.0, 0.1684], ["Si", 0.6667, 0.1667, 0.1684], ["Si", 0.8333, 0.5, 0.1684], ["Si", 0.0, 0.8333, 0.1684], ["Si", 0.0, 0.3333, 0.1684], ["C", 1.0, 0.5, 0.1823], ["C", 0.1667, 0.8333, 0.1823], ["C", 0.0, 0.0, 0.1823], ["C", 0.1667, 0.3333, 0.1823], ["C", 0.3333, 0.6667, 0.1823], ["C", 0.3333, 0.1667, 0.1823], ["C", 0.5, 0.5, 0.1823], ["C", 0.6667, 0.8333, 0.1823], ["C", 0.5, 1.0, 0.1823], ["C", 0.6667, 0.3333, 0.1823], ["C", 0.8333, 0.6667, 0.1823], ["C", 0.8333, 0.1667, 0.1823], ["Si", 1.0, 0.5, 0.2245], ["Si", 0.1667, 0.8333, 0.2245], ["Si", 0.0, 0.0, 0.2245], ["Si", 0.1667, 0.3333, 0.2245], ["Si", 0.3333, 0.6667, 0.2245], ["Si", 0.3333, 0.1667, 0.2245], ["Si", 0.5, 0.5, 0.2245], ["Si", 0.6667, 0.8333, 0.2245], ["Si", 0.5, 1.0, 0.2245], ["Si", 0.6667, 0.3333, 0.2245], ["Si", 0.8333, 0.6667, 0.2245], ["Si", 0.8333, 0.1667, 0.2245], ["C", 0.1667, 0.6667, 0.2386], ["C", 0.3333, 0.0, 0.2386], ["C", 0.1667, 0.1667, 0.2386], ["C", 0.3333, 0.5, 0.2386], ["C", 0.5, 0.8333, 0.2386], ["C", 0.5, 0.3333, 0.2386], ["C", 0.6667, 0.6667, 0.2386], ["C", 0.8333, 0.0, 0.2386], ["C", 0.6667, 0.1667, 0.2386], ["C", 0.8333, 0.5, 0.2386], ["C", 0.0, 0.8333, 0.2386], ["C", 0.0, 0.3333, 0.2386], ["H", 0.1667, 0.6667, 0.2624], ["H", 0.3333, 0.0, 0.2624], ["H", 0.1667, 0.1667, 0.2624], ["H", 0.3333, 0.5, 0.2624], ["H", 0.5, 0.8333, 0.2624], ["H", 0.5, 0.3333, 0.2624], ["H", 0.6667, 0.6667, 0.2624], ["H", 0.8333, 0.0, 0.2624], ["H", 0.6667, 0.1667, 0.2624], ["H", 0.8333, 0.5, 0.2624], ["H", 0.0, 0.8333, 0.2624], ["H", 0.0, 0.3333, 0.2624], ["O", 0.4377, 0.3037, 0.6993], ["O", 0.658, 0.1989, 0.792], ["O", 0.3493, 0.0497, 0.783], ["Lu", 0.8188, 0.0325, 0.6765], ["O", 0.6405, 0.9007, 0.827], ["O", 0.6784, 0.8681, 0.6448], ["O", 0.8822, 0.5943, 0.7058], ["O", 0.3248, 0.1575, 0.9646], ["O", 0.648, 0.9803, 0.7094], ["O", 0.1872, 0.0381, 0.8561], ["Lu", 0.5956, 0.3585, 0.8023], ["Lu", 0.2295, 0.2424, 0.6759], ["O", 0.6652, 0.3246, 0.6484], ["O", 0.8378, 0.1234, 0.7664], ["Lu", 0.8928, 0.3256, 0.7928], ["O", 0.239, 0.3492, 0.7199], ["Ca", 0.2251, 0.7057, 0.67], ["Lu", 0.8533, 0.3622, 0.6753], ["O", 0.3315, 0.1592, 0.6471], ["O", 0.0734, 0.4176, 0.7607], ["O", 0.425, 0.6254, 0.8498], ["O", 0.1616, 0.1977, 0.7759], ["Lu", 0.7674, 0.5191, 0.8663], ["O", 0.9895, 0.9106, 0.8096], ["Lu", 0.9651, 0.8182, 0.6797], ["Lu", 0.312, 0.5504, 0.7362], ["O", 0.9029, 0.4609, 0.8899], ["O", 0.3729, 0.9339, 0.8455], ["O", 0.7328, 0.785, 0.7774], ["Lu", 0.4093, 0.1195, 0.877], ["O", 0.034, 0.5037, 0.9624], ["O", 0.6879, 0.5745, 0.8223], ["Lu", 0.6782, 0.7049, 0.9288], ["O", 0.8384, 0.1867, 0.9634], ["O", 0.188, 0.4149, 0.8888], ["Lu", 0.9105, 0.6939, 0.8], ["O", 0.6837, 0.2931, 0.7104], ["O", 0.6519, 0.847, 0.8972], ["Lu", 0.2207, 0.3942, 0.8013], ["O", 0.9872, 0.069, 0.9015], ["Ca", 0.6837, 0.0301, 0.9335], ["O", 0.0771, 0.7542, 0.7657], ["Lu", 0.4924, 0.1549, 0.6764], ["O", 0.6593, 0.8325, 0.9631], ["Lu", 0.4591, 0.8247, 0.8729], ["Lu", 0.1054, 0.8256, 0.8723], ["Lu", 0.9969, 0.5674, 0.7411], ["O", 0.833, 0.4788, 0.7779], ["O", 0.8059, 0.6789, 0.6487], ["Lu", 0.2962, 0.8732, 0.7499], ["O", 0.4411, 0.5562, 0.9251], ["O", 0.3048, 0.3076, 0.8319], ["Ca", 0.4752, 0.3589, 0.9416], ["O", 0.6514, 0.3327, 0.9628], ["O", 0.8266, 0.187, 0.6457], ["Lu", 0.0879, 0.5204, 0.8654], ["O", 0.4073, 0.0511, 0.7218], ["O", 0.1413, 0.8364, 0.6495], ["O", 0.4815, 0.992, 0.6477], ["O", 0.2186, 0.6781, 0.7213], ["Lu", 0.6576, 0.8224, 0.7362], ["Lu", 0.2142, 0.4976, 0.9352], ["Lu", 0.6384, 0.1193, 0.7402], ["O", 0.6329, 0.5047, 0.9022], ["Lu", 0.1321, 0.209, 0.8689], ["O", 0.1087, 0.0699, 0.711], ["O", 0.017, 0.5203, 0.6484], ["O", 0.7895, 0.8314, 0.6997], ["O", 0.1869, 0.3263, 0.9626], ["Lu", 0.632, 0.4611, 0.7192], ["O", 0.3275, 0.2528, 0.8999], ["Ca", 0.847, 0.4826, 0.9374], ["Lu", 0.8475, 0.9899, 0.8009], ["O", 0.9945, 0.0092, 0.6499], ["O", 0.9445, 0.1061, 0.8402], ["Lu", 0.2039, 0.0788, 0.8102], ["O", 0.5806, 0.2976, 0.8492], ["Lu", 0.321, 0.8667, 0.9355], ["O", 0.4874, 0.4773, 0.6465], ["O", 0.498, 0.9977, 0.9643], ["Lu", 0.8389, 0.9258, 0.8716], ["Lu", 0.5085, 0.9937, 0.8078], ["O", 0.9932, 0.643, 0.8395], ["O", 0.9212, 0.2395, 0.7021], ["Lu", 0.5605, 0.677, 0.8112], ["Lu", 0.1425, 0.0743, 0.9343], ["O", 0.9792, 0.9843, 0.9647], ["O", 0.056, 0.4001, 0.8253], ["O", 0.1577, 0.341, 0.6468], ["O", 0.8018, 0.6519, 0.9614], ["O", 0.2191, 0.9571, 0.909], ["O", 0.157, 0.8402, 0.9646], ["O", 0.4988, 0.0058, 0.9017], ["O", 0.5193, 0.6203, 0.7154], ["Lu", 0.5803, 0.673, 0.668], ["Lu", 0.321, 0.1946, 0.7395], ["O", 0.2379, 0.7091, 0.8935], ["O", 0.4981, 0.8954, 0.7648], ["O", 0.3296, 0.6864, 0.9629], ["O", 0.5168, 0.3704, 0.7591], ["Lu", 0.03, 0.2052, 0.7367], ["Lu", 0.4254, 0.4718, 0.8811], ["O", 0.3813, 0.6696, 0.6472], ["O", 0.881, 0.7578, 0.8821], ["O", 0.3888, 0.5765, 0.7803]]}, "structure_after_r2scan": {"lattice_angstrom": [[9.228, 5.328, 0.0], [-9.228, 5.328, 0.0], [0.0, 0.0, 44.858]], "sites_fractional": [["Si", 0.0052, 0.5053, 0.6115], ["Si", 0.1639, 0.8315, 0.6117], ["Si", 0.9996, 0.9968, 0.6116], ["Si", 0.1585, 0.3291, 0.6106], ["Si", 0.344, 0.6624, 0.6115], ["Si", 0.3317, 0.1623, 0.6106], ["Si", 0.4902, 0.4876, 0.61], ["Si", 0.6689, 0.8401, 0.609], ["Si", 0.495, 0.9952, 0.6115], ["Si", 0.6676, 0.3308, 0.6109], ["Si", 0.8223, 0.6614, 0.611], ["Si", 0.8316, 0.1693, 0.6096], ["C", 0.1741, 0.6688, 0.5983], ["C", 0.3297, 0.9964, 0.597], ["C", 0.1652, 0.1637, 0.5973], ["C", 0.3287, 0.493, 0.5962], ["C", 0.5006, 0.8338, 0.5964], ["C", 0.5001, 0.3285, 0.5967], ["C", 0.6583, 0.6635, 0.5973], ["C", 0.8371, 0.0036, 0.5965], ["C", 0.6622, 0.1628, 0.5968], ["C", 0.833, 0.5002, 0.5977], ["C", 0.9948, 0.8277, 0.5977], ["C", 0.9972, 0.3354, 0.5963], ["Si", 0.1687, 0.6672, 0.5554], ["Si", 0.3326, 0.9991, 0.5549], ["Si", 0.1662, 0.1658, 0.555], ["Si", 0.3322, 0.4988, 0.5546], ["Si", 0.4997, 0.8336, 0.5546], ["Si", 0.5, 0.3322, 0.5547], ["Si", 0.6647, 0.6658, 0.5548], ["Si", 0.8345, 0.0011, 0.5545], ["Si", 0.6654, 0.1657, 0.5548], ["Si", 0.8334, 0.5, 0.5551], ["Si", 0.9991, 0.8322, 0.5551], ["Si", 0.9996, 0.334, 0.5546], ["C", 0.1667, 0.5, 0.5409], ["C", 0.3333, 0.8333, 0.5409], ["C", 0.1667, 1.0, 0.5409], ["C", 0.3333, 0.3333, 0.5409], ["C", 0.5, 0.6667, 0.5409], ["C", 0.5, 0.1667, 0.5409], ["C", 0.6667, 0.5, 0.5409], ["C", 0.8333, 0.8333, 0.5409], ["C", 0.6667, 1.0, 0.5409], ["C", 0.8333, 0.3333, 0.5409], ["C", 0.0, 0.6667, 0.5409], ["C", 0.0, 0.1667, 0.5409], ["Si", 0.1667, 0.5, 0.4986], ["Si", 0.3333, 0.8333, 0.4986], ["Si", 0.1667, 1.0, 0.4986], ["Si", 0.3333, 0.3333, 0.4986], ["Si", 0.5, 0.6667, 0.4986], ["Si", 0.5, 0.1667, 0.4986], ["Si", 0.6667, 0.5, 0.4986], ["Si", 0.8333, 0.8333, 0.4986], ["Si", 0.6667, 1.0, 0.4986], ["Si", 0.8333, 0.3333, 0.4986], ["Si", 0.0, 0.6667, 0.4986], ["Si", 0.0, 0.1667, 0.4986], ["C", 0.1667, 0.6667, 0.4846], ["C", 0.3333, 0.0, 0.4846], ["C", 0.1667, 0.1667, 0.4846], ["C", 0.3333, 0.5, 0.4846], ["C", 0.5, 0.8333, 0.4846], ["C", 0.5, 0.3333, 0.4846], ["C", 0.6667, 0.6667, 0.4846], ["C", 0.8333, 0.0, 0.4846], ["C", 0.6667, 0.1667, 0.4846], ["C", 0.8333, 0.5, 0.4846], ["C", 0.0, 0.8333, 0.4846], ["C", 0.0, 0.3333, 0.4846], ["Si", 0.1667, 0.6667, 0.4425], ["Si", 0.3333, 0.0, 0.4425], ["Si", 0.1667, 0.1667, 0.4425], ["Si", 0.3333, 0.5, 0.4425], ["Si", 0.5, 0.8333, 0.4425], ["Si", 0.5, 0.3333, 0.4425], ["Si", 0.6667, 0.6667, 0.4425], ["Si", 0.8333, 0.0, 0.4425], ["Si", 0.6667, 0.1667, 0.4425], ["Si", 0.8333, 0.5, 0.4425], ["Si", 0.0, 0.8333, 0.4425], ["Si", 0.0, 0.3333, 0.4425], ["C", 1.0, 0.5, 0.4286], ["C", 0.1667, 0.8333, 0.4286], ["C", 0.0, 0.0, 0.4286], ["C", 0.1667, 0.3333, 0.4286], ["C", 0.3333, 0.6667, 0.4286], ["C", 0.3333, 0.1667, 0.4286], ["C", 0.5, 0.5, 0.4286], ["C", 0.6667, 0.8333, 0.4286], ["C", 0.5, 1.0, 0.4286], ["C", 0.6667, 0.3333, 0.4286], ["C", 0.8333, 0.6667, 0.4286], ["C", 0.8333, 0.1667, 0.4286], ["Si", 1.0, 0.5, 0.3864], ["Si", 0.1667, 0.8333, 0.3864], ["Si", 0.0, 0.0, 0.3864], ["Si", 0.1667, 0.3333, 0.3864], ["Si", 0.3333, 0.6667, 0.3864], ["Si", 0.3333, 0.1667, 0.3864], ["Si", 0.5, 0.5, 0.3864], ["Si", 0.6667, 0.8333, 0.3864], ["Si", 0.5, 1.0, 0.3864], ["Si", 0.6667, 0.3333, 0.3864], ["Si", 0.8333, 0.6667, 0.3864], ["Si", 0.8333, 0.1667, 0.3864], ["C", 0.1667, 0.6667, 0.3723], ["C", 0.3333, 0.0, 0.3723], ["C", 0.1667, 0.1667, 0.3723], ["C", 0.3333, 0.5, 0.3723], ["C", 0.5, 0.8333, 0.3723], ["C", 0.5, 0.3333, 0.3723], ["C", 0.6667, 0.6667, 0.3723], ["C", 0.8333, 0.0, 0.3723], ["C", 0.6667, 0.1667, 0.3723], ["C", 0.8333, 0.5, 0.3723], ["C", 0.0, 0.8333, 0.3723], ["C", 0.0, 0.3333, 0.3723], ["H", 0.1667, 0.6667, 0.3485], ["H", 0.3333, 0.0, 0.3485], ["H", 0.1667, 0.1667, 0.3485], ["H", 0.3333, 0.5, 0.3485], ["H", 0.5, 0.8333, 0.3485], ["H", 0.5, 0.3333, 0.3485], ["H", 0.6667, 0.6667, 0.3485], ["H", 0.8333, 0.0, 0.3485], ["H", 0.6667, 0.1667, 0.3485], ["H", 0.8333, 0.5, 0.3485], ["H", 0.0, 0.8333, 0.3485], ["H", 0.0, 0.3333, 0.3485], ["Si", 0.0121, 0.501, 0.9977], ["Si", 0.1636, 0.836, 0.9999], ["Si", 0.9929, 0.9969, 0.9991], ["Si", 0.1698, 0.3281, 0.9991], ["Si", 0.3358, 0.6724, 0.9999], ["Si", 0.327, 0.1585, 0.0011], ["Si", 0.4999, 0.502, 0.0093], ["Si", 0.6659, 0.8344, 0.9992], ["Si", 0.4996, 0.9995, 0.0007], ["Si", 0.6665, 0.3294, 0.9993], ["Si", 0.8325, 0.663, 0.9977], ["Si", 0.8364, 0.1729, 0.9986], ["C", 0.1687, 0.6702, 0.0136], ["C", 0.3326, 0.9981, 0.015], ["C", 0.1635, 0.1621, 0.0143], ["C", 0.3322, 0.5016, 0.014], ["C", 0.5014, 0.8331, 0.0144], ["C", 0.4978, 0.332, 0.0136], ["C", 0.6691, 0.6678, 0.0138], ["C", 0.8306, 0.0013, 0.0134], ["C", 0.6665, 0.1666, 0.0142], ["C", 0.8373, 0.4983, 0.0117], ["C", 0.9949, 0.8305, 0.0134], ["C", 0.0063, 0.3346, 0.0134], ["Si", 0.1668, 0.6677, 0.0556], ["Si", 0.3326, 0.999, 0.0563], ["Si", 0.1647, 0.1649, 0.0559], ["Si", 0.332, 0.5004, 0.0569], ["Si", 0.5004, 0.8339, 0.056], ["Si", 0.4996, 0.3323, 0.0569], ["Si", 0.6682, 0.668, 0.0568], ["Si", 0.8326, 0.0008, 0.0554], ["Si", 0.6673, 0.1667, 0.0558], ["Si", 0.8355, 0.4998, 0.0548], ["Si", 0.999, 0.8323, 0.0555], ["Si", 0.0009, 0.3331, 0.0554], ["C", 0.1667, 0.5, 0.07], ["C", 0.3333, 0.8333, 0.07], ["C", 0.1667, 1.0, 0.07], ["C", 0.3333, 0.3333, 0.07], ["C", 0.5, 0.6667, 0.07], ["C", 0.5, 0.1667, 0.07], ["C", 0.6667, 0.5, 0.07], ["C", 0.8333, 0.8333, 0.07], ["C", 0.6667, 1.0, 0.07], ["C", 0.8333, 0.3333, 0.07], ["C", 0.0, 0.6667, 0.07], ["C", 0.0, 0.1667, 0.07], ["Si", 0.1667, 0.5, 0.1123], ["Si", 0.3333, 0.8333, 0.1123], ["Si", 0.1667, 1.0, 0.1123], ["Si", 0.3333, 0.3333, 0.1123], ["Si", 0.5, 0.6667, 0.1123], ["Si", 0.5, 0.1667, 0.1123], ["Si", 0.6667, 0.5, 0.1123], ["Si", 0.8333, 0.8333, 0.1123], ["Si", 0.6667, 1.0, 0.1123], ["Si", 0.8333, 0.3333, 0.1123], ["Si", 0.0, 0.6667, 0.1123], ["Si", 0.0, 0.1667, 0.1123], ["C", 0.1667, 0.6667, 0.1263], ["C", 0.3333, 0.0, 0.1263], ["C", 0.1667, 0.1667, 0.1263], ["C", 0.3333, 0.5, 0.1263], ["C", 0.5, 0.8333, 0.1263], ["C", 0.5, 0.3333, 0.1263], ["C", 0.6667, 0.6667, 0.1263], ["C", 0.8333, 0.0, 0.1263], ["C", 0.6667, 0.1667, 0.1263], ["C", 0.8333, 0.5, 0.1263], ["C", 0.0, 0.8333, 0.1263], ["C", 0.0, 0.3333, 0.1263], ["Si", 0.1667, 0.6667, 0.1684], ["Si", 0.3333, 0.0, 0.1684], ["Si", 0.1667, 0.1667, 0.1684], ["Si", 0.3333, 0.5, 0.1684], ["Si", 0.5, 0.8333, 0.1684], ["Si", 0.5, 0.3333, 0.1684], ["Si", 0.6667, 0.6667, 0.1684], ["Si", 0.8333, 0.0, 0.1684], ["Si", 0.6667, 0.1667, 0.1684], ["Si", 0.8333, 0.5, 0.1684], ["Si", 0.0, 0.8333, 0.1684], ["Si", 0.0, 0.3333, 0.1684], ["C", 1.0, 0.5, 0.1823], ["C", 0.1667, 0.8333, 0.1823], ["C", 0.0, 0.0, 0.1823], ["C", 0.1667, 0.3333, 0.1823], ["C", 0.3333, 0.6667, 0.1823], ["C", 0.3333, 0.1667, 0.1823], ["C", 0.5, 0.5, 0.1823], ["C", 0.6667, 0.8333, 0.1823], ["C", 0.5, 1.0, 0.1823], ["C", 0.6667, 0.3333, 0.1823], ["C", 0.8333, 0.6667, 0.1823], ["C", 0.8333, 0.1667, 0.1823], ["Si", 1.0, 0.5, 0.2245], ["Si", 0.1667, 0.8333, 0.2245], ["Si", 0.0, 0.0, 0.2245], ["Si", 0.1667, 0.3333, 0.2245], ["Si", 0.3333, 0.6667, 0.2245], ["Si", 0.3333, 0.1667, 0.2245], ["Si", 0.5, 0.5, 0.2245], ["Si", 0.6667, 0.8333, 0.2245], ["Si", 0.5, 1.0, 0.2245], ["Si", 0.6667, 0.3333, 0.2245], ["Si", 0.8333, 0.6667, 0.2245], ["Si", 0.8333, 0.1667, 0.2245], ["C", 0.1667, 0.6667, 0.2386], ["C", 0.3333, 0.0, 0.2386], ["C", 0.1667, 0.1667, 0.2386], ["C", 0.3333, 0.5, 0.2386], ["C", 0.5, 0.8333, 0.2386], ["C", 0.5, 0.3333, 0.2386], ["C", 0.6667, 0.6667, 0.2386], ["C", 0.8333, 0.0, 0.2386], ["C", 0.6667, 0.1667, 0.2386], ["C", 0.8333, 0.5, 0.2386], ["C", 0.0, 0.8333, 0.2386], ["C", 0.0, 0.3333, 0.2386], ["H", 0.1667, 0.6667, 0.2624], ["H", 0.3333, 0.0, 0.2624], ["H", 0.1667, 0.1667, 0.2624], ["H", 0.3333, 0.5, 0.2624], ["H", 0.5, 0.8333, 0.2624], ["H", 0.5, 0.3333, 0.2624], ["H", 0.6667, 0.6667, 0.2624], ["H", 0.8333, 0.0, 0.2624], ["H", 0.6667, 0.1667, 0.2624], ["H", 0.8333, 0.5, 0.2624], ["H", 0.0, 0.8333, 0.2624], ["H", 0.0, 0.3333, 0.2624], ["O", 0.4644, 0.3185, 0.7027], ["O", 0.6951, 0.2276, 0.8084], ["O", 0.3948, 0.0658, 0.7843], ["Lu", 0.8435, 0.0236, 0.6744], ["O", 0.6996, 0.9017, 0.8236], ["O", 0.6822, 0.8581, 0.6455], ["O", 0.9086, 0.5855, 0.7051], ["O", 0.3252, 0.1524, 0.965], ["O", 0.6523, 0.9402, 0.7054], ["O", 0.2403, 0.0399, 0.8519], ["Lu", 0.5576, 0.3228, 0.8095], ["Lu", 0.2768, 0.2919, 0.675], ["O", 0.6749, 0.3249, 0.6479], ["O", 0.855, 0.1371, 0.7668], ["Lu", 0.9105, 0.3388, 0.7927], ["O", 0.2382, 0.4033, 0.7109], ["Ca", 0.2989, 0.7721, 0.6728], ["Lu", 0.8628, 0.3575, 0.6746], ["O", 0.3381, 0.1625, 0.6473], ["O", 0.1112, 0.4326, 0.7607], ["O", 0.4846, 0.6237, 0.8518], ["O", 0.1469, 0.1698, 0.7754], ["Lu", 0.7752, 0.5061, 0.8672], ["O", 0.0036, 0.8904, 0.8191], ["Lu", 0.9684, 0.7825, 0.6753], ["Lu", 0.3526, 0.5725, 0.7375], ["O", 0.9072, 0.4409, 0.8899], ["O", 0.4415, 0.9331, 0.8453], ["O", 0.7864, 0.7809, 0.7767], ["Lu", 0.4228, 0.0945, 0.8795], ["O", 0.0401, 0.5073, 0.9616], ["O", 0.704, 0.5479, 0.8195], ["Lu", 0.6954, 0.7044, 0.9275], ["O", 0.8395, 0.1924, 0.9632], ["O", 0.2011, 0.3934, 0.8858], ["Lu", 0.9232, 0.6822, 0.7993], ["O", 0.6899, 0.2829, 0.7092], ["O", 0.6768, 0.8645, 0.8985], ["Lu", 0.2326, 0.3866, 0.8003], ["O", 0.0212, 0.0129, 0.8928], ["Ca", 0.6824, 0.0194, 0.9366], ["O", 0.1155, 0.7716, 0.7679], ["Lu", 0.5022, 0.1641, 0.6754], ["O", 0.6622, 0.8228, 0.963], ["Lu", 0.4687, 0.7985, 0.8769], ["Lu", 0.0724, 0.8377, 0.8686], ["Lu", 0.0425, 0.5875, 0.7402], ["O", 0.8633, 0.4864, 0.7701], ["O", 0.7938, 0.6587, 0.6479], ["Lu", 0.3416, 0.8845, 0.7532], ["O", 0.4577, 0.5539, 0.9226], ["O", 0.3318, 0.2903, 0.825], ["Ca", 0.4744, 0.3554, 0.9441], ["O", 0.6474, 0.3256, 0.9636], ["O", 0.8292, 0.1776, 0.6462], ["Lu", 0.0974, 0.5125, 0.8667], ["O", 0.4127, 0.0376, 0.7192], ["O", 0.1552, 0.8301, 0.6486], ["O", 0.4804, 0.9877, 0.6482], ["O", 0.2667, 0.7032, 0.7227], ["Lu", 0.7029, 0.8173, 0.7359], ["Lu", 0.2289, 0.4944, 0.933], ["Lu", 0.6885, 0.1096, 0.7325], ["O", 0.6552, 0.494, 0.9066], ["Lu", 0.1603, 0.1929, 0.8676], ["O", 0.1588, 0.1253, 0.711], ["O", 0.0134, 0.5204, 0.6477], ["O", 0.8411, 0.8431, 0.7014], ["O", 0.204, 0.3359, 0.9634], ["Lu", 0.6632, 0.4564, 0.7263], ["O", 0.3359, 0.2282, 0.9019], ["Ca", 0.8415, 0.4617, 0.9376], ["Lu", 0.9027, 0.0033, 0.7974], ["O", 0.9927, 0.9837, 0.6483], ["O", 0.981, 0.1216, 0.8371], ["Lu", 0.2194, 0.0592, 0.8074], ["O", 0.5647, 0.3107, 0.8582], ["Lu", 0.3199, 0.8408, 0.9362], ["O", 0.4758, 0.4673, 0.6468], ["O", 0.4925, 0.9875, 0.9649], ["Lu", 0.8316, 0.9227, 0.8661], ["Lu", 0.574, 0.0031, 0.8089], ["O", 0.0033, 0.6383, 0.8418], ["O", 0.8962, 0.2093, 0.7056], ["Lu", 0.597, 0.6708, 0.8109], ["Lu", 0.153, 0.0345, 0.9349], ["O", 0.9846, 0.9929, 0.9632], ["O", 0.0832, 0.4213, 0.8234], ["O", 0.1433, 0.3207, 0.6463], ["O", 0.8101, 0.6498, 0.9613], ["O", 0.2159, 0.9154, 0.9049], ["O", 0.1629, 0.8519, 0.9636], ["O", 0.4975, 0.9769, 0.9051], ["O", 0.5605, 0.6164, 0.7173], ["Lu", 0.589, 0.6633, 0.6683], ["Lu", 0.3452, 0.1824, 0.7389], ["O", 0.2599, 0.6723, 0.898], ["O", 0.5462, 0.9041, 0.7642], ["O", 0.3354, 0.6741, 0.9633], ["O", 0.5248, 0.3608, 0.7626], ["Lu", 0.063, 0.233, 0.7344], ["Lu", 0.455, 0.4488, 0.8814], ["O", 0.384, 0.6631, 0.6474], ["O", 0.8408, 0.7348, 0.8771], ["O", 0.4142, 0.5714, 0.7827]]}, "definitions": "The barrier for holes is the channel's valence edge less the insulator's, and that for electrons is the insulator's conduction edge less the channel's. By our own rule, the glass's valence edge passes over one filled level for every 20 anions, which in oxides usually puts it 0.2 to 0.7 eV under the highest, and with nitrogen can put it further. Its conduction edge passes over up to as many empty levels that are spread over fewer than ten atoms.", "run_times": ["r²SCAN and HSE06 on the channel's crystal (8 atoms): 8 s on 16 vCPUs (Intel Xeon).", "melt, quench and vibrations of the glass with PET-MAD, 6 runs (98 atoms): 849 to 3,425 s each on 4 vCPUs (AMD EPYC, Intel Xeon).", "r²SCAN relaxation of the glass in the DFT code, 6 runs (98 atoms): 200 to 2,115 s each on 16 vCPUs (AMD EPYC, Intel Xeon).", "levels of the glass in the DFT code, once with HSE06 and twice with dielectric-dependent PBE0, 6 runs (98 atoms): 679 to 1,018 s each on 16 vCPUs (AMD EPYC, Intel Xeon).", "melt and quench of the insulator on the channel with PET-MAD, 10 runs (273 atoms): 646 to 12,651 s each on 16 vCPUs (AMD EPYC, Intel Xeon).", "r²SCAN relaxation of the stack in the DFT code, 10 runs (369 atoms): 258 to 908 s each on 16 vCPUs (AMD EPYC, Intel Xeon)."]}